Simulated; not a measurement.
{"series": "Capture at the levels of Hf_Al–N_O in α-Al₂O₃", "what_changes": "the charge", "about": "These values are gathered from the members' own records, and the series may have further members that aren't given here. A pair of members is compared in the methods that have both. The methods disagree on it if two put it in opposite orders, each by more than any stated margin, and it's otherwise too close to tell if one is within that margin. Signs are counted likewise. A percentage is null where the mean size is within the margin. Agreement between methods doesn't show that they're right.", "quantities": [{"quantity": "the level above the valence band, in eV", "methods_and_checks": ["DFT, in supercells of 120 to 224 sites, with the screened hybrid HSE06, r²SCAN with 1/ε∞ of exact exchange (DD-r²SCAN), the middle-range hybrid HISS and plain r²SCAN. Each has its own band edges and its own curves, along the line between the two charges' minima. A small v is a vacancy. HSE06's levels passed their lab check, missing 55 measured ones, mostly in Si, Ge and GaN, by 0.13 eV on average (10% of the gap), while HISS's and r²SCAN's failed it. HSE06's differences within a host missed by 0.14 eV, nearly their own mean size, its only three in oxides were about 0.4 eV too shallow, and no gate oxide or silicon nitride was checked."], "members": [{"member": "(+3/+2)", "note": "+3 is never the stable charge. Its own record has further notes. It's outside the gap in r²SCAN.", "HSE06": 0.42, "DD-r²SCAN": 1.49, "HISS": 1.01, "r²SCAN": -0.34}, {"member": "(+2/+1)", "note": "Its own record has further notes.", "HSE06": 1.08, "DD-r²SCAN": 1.83, "HISS": 1.55, "r²SCAN": 0.11}, {"member": "(+1/0)", "HSE06": 2.15, "DD-r²SCAN": 3.3, "HISS": 2.81, "r²SCAN": 1.44}, {"member": "(0/-1)", "HSE06": 7.46, "DD-r²SCAN": 8.51, "HISS": 8.12, "r²SCAN": 6.69}, {"member": "(-1/-2)", "note": "Its own record has further notes.", "HSE06": 7.71, "DD-r²SCAN": 9.0, "HISS": 8.57, "r²SCAN": 6.98}], "agreement": {"margin": 0.03, "all methods": {"on_each_member's_sign": {"agree": 4}, "on_each_pair's_order": {"agree": 10, "disagree": 0}}, "DD-r²SCAN against HSE06": {"on_each_member's_sign": {"agree": 5, "disagree": 0}, "on_each_pair's_order": {"agree": 10, "disagree": 0}, "mean_difference": 1.06, "mean_absolute_difference_as_percent_of_the_mean_size": 28.2, "mean_absolute_difference_in_changes_between_members_as_percent_of_their_mean_size": 5.6}, "HISS against HSE06": {"on_each_member's_sign": {"agree": 5, "disagree": 0}, "on_each_pair's_order": {"agree": 10, "disagree": 0}, "mean_difference": 0.648, "mean_absolute_difference_as_percent_of_the_mean_size": 17.2, "mean_absolute_difference_in_changes_between_members_as_percent_of_their_mean_size": 4.1}, "r²SCAN against HSE06": {"on_each_member's_sign": {"agree": 4}, "on_each_pair's_order": {"agree": 10, "disagree": 0}, "mean_difference": -0.788, "mean_absolute_difference_as_percent_of_the_mean_size": 20.9, "mean_absolute_difference_in_changes_between_members_as_percent_of_their_mean_size": 2.7}}}, {"quantity": "the mean of the two charges' relaxation energies, in eV", "methods_and_checks": ["DFT, in supercells of 120 to 224 sites, with the screened hybrid HSE06, r²SCAN with 1/ε∞ of exact exchange (DD-r²SCAN), the middle-range hybrid HISS and plain r²SCAN. Each has its own band edges and its own curves, along the line between the two charges' minima. A small v is a vacancy. These missed their lab check: 20 in HSE06, mostly in GaN, were too large by 0.17 eV on average (53% of their mean), as an offset and not a factor, though changes within a host were good to 28%."], "members": [{"member": "(+3/+2)", "note": "+3 is never the stable charge. Its own record has further notes. r²SCAN's rests on an extended curve.", "HSE06": 1.54, "DD-r²SCAN": 1.77, "HISS": 1.77, "r²SCAN": 1.36}, {"member": "(+2/+1)", "note": "Its own record has further notes. r²SCAN's rests on an extended curve.", "HSE06": 3.48, "DD-r²SCAN": 3.87, "HISS": 4.0, "r²SCAN": 2.91}, {"member": "(+1/0)", "HSE06": 1.38, "DD-r²SCAN": 1.5, "HISS": 1.51, "r²SCAN": 1.28}, {"member": "(0/-1)", "note": "r²SCAN's rests on an extended curve.", "HSE06": 1.13, "DD-r²SCAN": 1.2, "HISS": 1.19, "r²SCAN": 1.1}, {"member": "(-1/-2)", "note": "Its own record has further notes. In HSE06 and r²SCAN the relaxation energy of Hf_Al–N_O(-2) is from a calculated point that the curves leave out, where the carrier has partly spread.", "HSE06": 2.06, "DD-r²SCAN": 2.3, "HISS": 2.33, "r²SCAN": 1.86}], "agreement": {"margin": 0.03, "all methods": {"on_each_member's_sign": {"agree": 5, "disagree": 0}, "on_each_pair's_order": {"agree": 10, "disagree": 0}}, "DD-r²SCAN against HSE06": {"on_each_member's_sign": {"agree": 5, "disagree": 0}, "on_each_pair's_order": {"agree": 10, "disagree": 0}, "mean_absolute_difference_as_percent_of_the_mean_size": 10.9, "mean_absolute_difference_in_changes_between_members_as_percent_of_their_mean_size": 14.1}, "HISS against HSE06": {"on_each_member's_sign": {"agree": 5, "disagree": 0}, "on_each_pair's_order": {"agree": 10, "disagree": 0}, "mean_difference": 0.242, "mean_absolute_difference_as_percent_of_the_mean_size": 12.6, "mean_absolute_difference_in_changes_between_members_as_percent_of_their_mean_size": 19.7}, "r²SCAN against HSE06": {"on_each_member's_sign": {"agree": 5, "disagree": 0}, "on_each_pair's_order": {"agree": 10, "disagree": 0}, "mean_difference": -0.216, "mean_absolute_difference_as_percent_of_the_mean_size": 11.3, "mean_absolute_difference_in_changes_between_members_as_percent_of_their_mean_size": 21.9}}}, {"quantity": "the classical barrier to capturing an electron, in eV, where the level is in the gap and the curves give one under 2.5", "methods_and_checks": ["DFT, in supercells of 120 to 224 sites, with the screened hybrid HSE06, r²SCAN with 1/ε∞ of exact exchange (DD-r²SCAN), the middle-range hybrid HISS and plain r²SCAN. Each has its own band edges and its own curves, along the line between the two charges' minima. A small v is a vacancy. These missed their lab check: half of 16 in HSE06 were 0.12 to 2.3 eV where the measured activation energy is under 0.09, so a high one doesn't show that the real capture is slow."], "members": [{"member": "(+3/+2)", "note": "+3 is never the stable charge. Its own record has further notes. HSE06's is over 2.5."}, {"member": "(+2/+1)", "note": "Its own record has further notes. HSE06's is 0.5 to 0.9, by where the extension begins. DD-r²SCAN's and HISS's rest on an extended curve. In HSE06 the range of the electron's barrier includes an extension from a point at which two orbitals seem to mix, which tends to be too high."}, {"member": "(+1/0)", "note": "HSE06's is over 2.5."}, {"member": "(0/-1)", "HSE06": 0.05, "DD-r²SCAN": 0.04, "HISS": 0.0, "r²SCAN": 0.09}, {"member": "(-1/-2)", "note": "Its own record has further notes."}]}, {"quantity": "the classical barrier to capturing a hole, in eV, where the level is in the gap and the curves give one under 2.5", "methods_and_checks": ["DFT, in supercells of 120 to 224 sites, with the screened hybrid HSE06, r²SCAN with 1/ε∞ of exact exchange (DD-r²SCAN), the middle-range hybrid HISS and plain r²SCAN. Each has its own band edges and its own curves, along the line between the two charges' minima. A small v is a vacancy. These missed their lab check: half of 16 in HSE06 were 0.12 to 2.3 eV where the measured activation energy is under 0.09, so a high one doesn't show that the real capture is slow."], "members": [{"member": "(+3/+2)", "note": "+3 is never the stable charge. Its own record has further notes.", "DD-r²SCAN": 0.01, "HISS": 0.08}, {"member": "(+2/+1)", "note": "Its own record has further notes."}, {"member": "(+1/0)", "note": "r²SCAN's rests on an extended curve.", "r²SCAN": 0.01}, {"member": "(0/-1)", "note": "HSE06's is over 2.5."}, {"member": "(-1/-2)", "note": "Its own record has further notes. HSE06's is over 2.5."}]}]}